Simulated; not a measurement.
{"formula": "BaYAgS3", "space_group": "P2_1/m", "property": "electric field gradients and quadrupole couplings", "method": {"name": "r²SCAN+rVV10", "program": "dft", "known_error": "In our tests on 74 crystals, 83 quadrupole couplings of various elements lay typically 10% from the measured ones, and within 25% four times in five, though small ones can be far off."}, "notes": ["The gradients are for atoms at rest. Vzz is the tensor's principal value of largest size. A coupling is the size of eQVzz/h, for the isotope's tabulated quadrupole moment Q (Stone, IAEA, INDC(NDS)-0833, 2021). A site's number counts its element's sites in the structure's order.", "The remaining notes are on the crystal's structure and ground state.", "r²SCAN+rVV10 puts Cu's and Ag's filled d levels too high, so such a compound's gap is typically 0.6 to 1.1 eV too narrow, and can close."], "caution": "Some of these results are doubtful; see the notes after them.", "structure": {"cell": {"a": 8.343, "b": 4.09, "c": 9.112, "beta": 106.06}, "sites": [["Ag", "2e", 0.0909, 0.25, 0.0912], ["Ba", "2e", 0.2081, 0.25, 0.7468], ["Y", "2e", 0.6768, 0.25, 0.6582], ["S", "2e", 0.1078, 0.25, 0.3718], ["S", "2e", 0.5486, 0.25, 0.3469], ["S", "2e", 0.7505, 0.25, 0.9719]], "relaxed_in": "r²SCAN+rVV10", "starting_structure": "a calculated one from the Open Quantum Materials Database"}, "values": {"sites": {"Ag": {"Vzz_1e21_V_per_m2": 3.21, "asymmetry": 0.0}, "Ba": {"Vzz_1e21_V_per_m2": 2.86, "asymmetry": 0.99, "isotope": "137Ba", "quadrupole_coupling_size_MHz": 16.3, "highest_NQR_line_MHz": 9.41}, "Y": {"Vzz_1e21_V_per_m2": 2.79, "asymmetry": 0.79}, "S1": {"Vzz_1e21_V_per_m2": 4.38, "asymmetry": 0.31, "Vzz_axis": "towards a neighbouring Ag", "isotope": "33S", "quadrupole_coupling_size_MHz": 7.35, "highest_NQR_line_MHz": 3.74}, "S2": {"Vzz_1e21_V_per_m2": -1.55, "asymmetry": 0.42, "Vzz_axis": "towards a neighbouring Y", "isotope": "33S", "quadrupole_coupling_size_MHz": 2.61, "highest_NQR_line_MHz": 1.34}, "S3": {"Vzz_1e21_V_per_m2": 5.65, "asymmetry": 0.97, "isotope": "33S", "quadrupole_coupling_size_MHz": 9.49, "highest_NQR_line_MHz": 5.44}}}, "ground_state": {"method": "r²SCAN+rVV10", "program": "dft", "energy_above_hull_meV_per_atom": 15, "magnetic_order": "none"}, "notes_on_the_results": {"notes": ["By Löwdin's projections, S1's p orbital along the axis of Vzz holds 1.58 electrons, and the two across it 1.63 each on average; S2's p orbital along the axis of Vzz holds 1.64 electrons, and the two across it 1.60 each on average; S3's p orbital along the axis of Vzz holds 1.58 electrons, and the two across it 1.64 each on average. These counts move charge from anions to cations, so they compare only between sites with like neighbours, and to about 0.03 electron. In our tests an imbalance of under 0.2 electron followed the gradient poorly.", "Where the asymmetry is near 1, Vzz's sign and axis say little.", "The remaining notes are on the crystal's structure and ground state.", "The crystal lies 15 meV per atom above another structure of this formula, one from OQMD in space group Cmcm."]}, "run_times": {"this_property": ["r²SCAN+rVV10 single point with electric field gradients (12 atoms, 144 k-points): 9 s on 16 vCPUs (AMD EPYC).", "r²SCAN+rVV10 single point (12 atoms, 144 k-points): 14 s on 16 vCPUs (AMD EPYC).", "Together these used 6.1 vCPU-minutes."]}}